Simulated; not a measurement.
{"formula": "Ta2NbW", "space_group": "P4/mmm", "property": "orbital make-up of the electronic states", "method": {"name": "r²SCAN, with Löwdin's projections of the states", "program": "our DFT code", "known_error": "In our tests on 61 crystals, our DFT code and VASP agreed within 0.05 eV on a centre and 1 point on a share nine times in ten, but another choice of orbitals often changes a share by 10 to 60% of itself, and typically moves a centre by 0.1 eV, or by 0.3 for an early metal's d and 0.7 for a metal's p."}, "notes": ["Our DFT code projects the states on free atoms' orbitals, made orthogonal by Löwdin's method, and our own script averages over energy, so counts and shares are approximate.", "A shell's centre is the mean energy of the middle 80% of its filled states, over all its element's atoms, and its marks are the means around their 10% and 90% points. Its count includes its share of the bonds, so a formally empty shell has one too.", "Energies are from the Fermi level, and states are counted down to −17 eV. A shell may have gaps between its marks, so its centre is a mean and needn't be a level. Weight in a distant band can pull a mark far out, and the centre too.", "Densities of states are of both spins, and are converged to about 5%, except beside narrow peaks and in dips. Those at the Fermi level are averaged over about 0.1 eV, so beside a steep edge they take in its tail.", "The rest of the states lies in shells that aren't named, such as most elements' outer s, or in no orbital, as between the atoms. Most metals' empty p shells aren't projected on, so their neighbours' counts and shares take in part of that weight.", "These states are calculated without spin–orbit coupling, which would split Ta 5d and W 5d."], "caution": "The crystal's structure or ground state is in some doubt; see the notes after the results.", "values": {"filled_shells": {"Ta 5d": {"electrons_per_atom": 4.0, "centre_eV": -1.86, "lower_mark_eV": -3.9, "upper_mark_eV": -0.4}, "Nb 4d": {"electrons_per_atom": 4.3, "centre_eV": -1.8, "lower_mark_eV": -3.9, "upper_mark_eV": -0.3}, "W 5d": {"electrons_per_atom": 5.0, "centre_eV": -1.93, "lower_mark_eV": -3.8, "upper_mark_eV": -0.5}}, "states_at_the_fermi_level_per_eV_per_atom": 1.04, "mean_states_per_eV_per_atom_in_ranges_from_the_fermi_level": {"−1.5 to 0 eV": 1.35, "−0.3 to 0 eV": 1.27, "0 to 0.3 eV": 0.94, "0 to 1.5 eV": 0.51}, "shares_at_the_fermi_level_percent": {"Ta 5d": 38, "Nb 4d": 28, "W 5d": 19, "the rest": 15}, "states_at_the_fermi_level_per_eV_per_atom_of_its_element": {"Ta 5d": 0.8, "Nb 4d": 1.18, "W 5d": 0.79}}, "structure": {"cell": {"a": 4.616, "c": 3.259}, "sites": [["Ta", "2e", 0, 0.5, 0.5], ["Nb", "1a", 0, 0, 0], ["W", "1c", 0.5, 0.5, 0]], "relaxed_in": "r²SCAN", "starting_structure": "a calculated one from the Alexandria database"}, "ground_state": {"method": "r²SCAN", "program": "our DFT code", "energy_above_hull_meV_per_atom": 20, "magnetic_order": "none"}, "notes_on_the_results": {"notes": ["Within 1.5 eV of the Fermi level the density of states, per eV and atom and averaged over about 0.1 eV, is highest (1.63) at −0.55 eV. It stays above half of that from −2.08 to +0.28 eV, which reaches beyond those 1.5 eV. Within 1.5 eV of the Fermi level it is lowest (0.31) at +0.85 eV.", "The remaining notes are on the crystal's structure and ground state.", "Another structure of this formula, one from Alexandria in space group Fm-3m, lies 10 meV per atom below the crystal."]}, "run_times": {"this_property": ["Our DFT code, r²SCAN single point with density of states (4 atoms, 704 k-points, 3,920-point k-mesh for the density of states): 32 s on 4 vCPUs (Intel Xeon)."]}}